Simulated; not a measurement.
{"fragment": "SiH3Cl", "formula": "SiH3Cl", "covered_by": "CH2CHCH2*, 7 in the cell, or 6.3 a nm²", "face": "CoSi₂(111)", "about": "Part of a network of reactions for the thermal atomic layer deposition of CoSi2 on itself. The slab was cut from the crystal at rev-vdW-DF2's lattice (a = 5.349 Å), and is 10.7 Å thick, with its lowest 50% of atoms held and Si outermost. In rev-vdW-DF2 it had the lowest surface energy of 18 endings of 9 low-index faces that aren't polar, each in its smallest cell, at chemical potentials midway between those of the film's equilibria with its two neighbouring solids. In rev-vdW-DF2's tests of this slab with Cl, CO and an adatom, a finer k-mesh than the energies' moved an energy of adsorption by up to 0.02 eV (1.6%), a wider cell (where the site was the same) by 0.01 eV (1.2%), and more held layers by 0.09 eV (7.5%), where the percentages are of those energies' mean size.", "method": "Plane-wave PAW DFT in our DFT code. rev-vdW-DF2 made the structures and vibrations, from starts that learned potentials proposed, and r²SCAN+rVV10, optB88-vdW and RPBE are single points on those structures. optB88-vdW is close kin to rev-vdW-DF2, so their agreement shows little. RPBE has no dispersion, so it binds large fragments too weakly, to the slab and to each other. A star marks what is adsorbed. Energies are electronic, with no zero-point energy unless they say so. PET-MAD ran with D3 dispersion. The slab is Co36Si72, with its lowest 54 atoms held, in a cell of 1.12 nm² by 32.5 Å, with a dipole correction. Its k-mesh is 2×2 shifted for structures and 3×3 shifted for energies, which are extrapolated from a Gaussian smearing of 0.2 eV. Each energy had a search for lower electronic states. rev-vdW-DF2's also tested for a magnet, and the other methods have spin only where it found one. In a bond or a structure the slab's atoms are marked (s) and the layer's (l), and z is from the slab's highest atom under the layer alone. Atoms count as bonded within 1.22 times the sum of their covalent radii plus 0.1 Å, and hollows of different stacking aren't told apart. Wavenumbers are with the slab held still, so by the reduced mass the stretch of a bond to one of its atoms is too low, by up to about half where that atom is much the lighter. The layer is held still too, so the stretch of a heavy atom's bond to one of its light atoms can be several times too low. The layer's copies are spectators, and whatever the equation names is added to them. Every structure has that same count, which stay whole on the slab but are arranged anew, and its energy is taken against the layer alone, as its own search arranged it, which needn't be the lowest way. What is added can squeeze the spectators into the rest of a small cell, which can cost more than on a wide face at this coverage. Only a metal atom that is added, bare or in a complex, may bond to spectators, and not if one of its ligands is their like. Any other bond to one counts as another species, and so as another step. Whether such a layer would form, or last at a process's temperature, isn't tested here.", "the_layer_alone_in_rev-vdW-DF2": {"copies_by_their_bonds": {"C to 1 Si": 5, "C to 1 Co; C to 1 Si (×2)": 2}, "it_rebuilds_the_face": "It moves atoms of the slab by up to about 0.9 Å."}, "known_errors": ["Against 9 binding energies of H, O and small molecules on Ru, Rh and Ir, derived from measurements, the mean absolute error was 0.33 eV (29% of the mean size) in rev-vdW-DF2, 0.49 (43%) in r²SCAN+rVV10, 0.33 (29%) in optB88-vdW and 0.29 (25%) in RPBE. In rev-vdW-DF2, all of them were too strong. RPBE's error is mostly that of NH₃ and two alkanes, which it binds too weakly or not at all. In rev-vdW-DF2, 7 differences between them of over 0.2 eV (0.61 on average) were 25% off, and 100% had the right sign. So rev-vdW-DF2 missed our pass mark (0.2 eV and 25%, with differences under 50% off and 85% right in sign). Trends between faces are barely tested. No measured case had a halogen, a precursor or a large ligand, or was on Mo or a compound.", "That check is of clean faces. Among spectators only two values were checked, water's binding among O on Ru and CO's barrier to burning among O on Rh (with 0.44 of a layer, against the measured 0.5), and the mean absolute error was 0.18 eV (20% of the mean size) in rev-vdW-DF2, 0.33 (37%) in r²SCAN+rVV10, 0.18 (21%) in optB88-vdW and 0.27 (30%) in RPBE. These are too few for a pass.", "A lower arrangement may exist. A fragment that is no step's reactant has seldom had such a start.", "Of 161 random states and tops on covered faces, a search twice as long from another seed found one lower by over 0.1 eV for 29 (18%), by 1.12 eV at most, and only a higher one for 25. It found one for 1 of the 2 that had none.", "In 14 random cases with no spin in the narrower cells, VASP's r²SCAN+rVV10 gave the saddles' heights over their two ends within 0.008 eV of this program's on average (1.0% of their mean size), and 0.04 eV at worst."], "search": "The learned potential PET-MAD relaxed 112 starts, and then 96 changes to the lowest. The starts brought the free molecule down onto the layer or into a hole in it, or took its poses from the clean face, so a lower form may lie behind a barrier. Some were set aside, as two spectators came within bonding distance (10 starts); a spectator broke up (8 starts); a spectator rose out of contact with the slab (4 starts); one of the slab's atoms left its site (1 start). Another learned potential relaxed the lowest again. DFT relaxed 4 of the proposed structures.", "reaction": "SiH3Cl(g) → SiH3Cl*", "its_energy_eV": {"covered": {"rev-vdW-DF2": -0.34, "r²SCAN+rVV10": -0.34, "optB88-vdW": -0.46, "RPBE": 0.14, "range": "0.60 eV, 187% of their mean size (0.12 eV without RPBE)", "signs": "differ, but only by RPBE's"}, "clean": {"rev-vdW-DF2": -0.29, "r²SCAN+rVV10": -0.29, "optB88-vdW": -0.36, "RPBE": 0.14}}, "rise_from_the_clean_face_eV": {"rev-vdW-DF2": -0.05, "r²SCAN+rVV10": -0.05, "optB88-vdW": -0.1, "RPBE": 0.0, "range": "0.10 eV, of values near zero (0.05 eV without RPBE)", "signs": "too near zero to tell"}, "in_rev-vdW-DF2": {"bonded": "it lies clear of the slab", "bonded_on_the_clean_face": "no bond to the slab", "bonds_to_the_slab_Å": "none, and the nearest contact is 5.05 Å", "own_bonds_Å": {"Si1–H2": 1.49, "Si1–H3": 1.49, "Si1–H4": 1.49, "Si1–Cl5": 2.07}, "bader_charge_e": 0.0, "bader_charges_e": {"Si1": 2.69, "H2": -0.64, "H3": -0.65, "H4": -0.64, "Cl5": -0.76}, "work_function_eV": {"the_layer_alone": 4.17, "with_it": 4.03}, "wavenumbers_cm-1": "24 33 44 52 60 91 517 633 636 909 914 924 2178 2195 2206", "to_the_nearest_spectators_Å": ["H4–H(l) 2.24", "H4–H(l) 2.61", "Cl5–H(l) 3.05"], "structure_Å": "Si1 0.00 0.00 5.89; H2 1.32 0.08 6.56; H3 -1.10 0.10 6.88; H4 -0.14 1.06 4.86; Cl5 -0.16 -1.84 4.95; H(l) 0.78 2.31 3.25; H(l) -1.04 0.28 2.53; H(l) -3.12 -1.39 4.39"}, "notes_on_the_results": {"doubts": ["SiH3Cl*, with the layer, moves an atom of the slab by about 0.93 Å, so it doesn't simply lie on the face as that was cut."]}, "run_times": ["a search for a fragment's layers with the learned potential PET-MAD (196 atoms): 9,457 s on 16 vCPUs (AMD EPYC).", "anneals by molecular dynamics, and relaxations with a learned potential, and not DFT (164 atoms): 122 s on one shared H100.", "relaxations with a learned potential, and not DFT, 2 runs (164 to 169 atoms): 1 to 2 s each on one shared H100.", "rev-vdW-DF2 relaxation of a slab in our DFT code, 8 runs (164 to 169 atoms): 166 to 876 s each on 16 vCPUs (AMD EPYC, Intel Xeon).", "rev-vdW-DF2 single point on a slab in our DFT code, with a search for lower electronic states, 4 runs (164 to 169 atoms): 71 to 1,259 s each on 16 vCPUs (AMD EPYC, Intel Xeon).", "a search for a fragment's poses with the learned potential PET-MAD (113 atoms): 279 s on 16 vCPUs (AMD EPYC).", "a search for a fragment's poses among spectators with the learned potential PET-MAD (169 atoms): 2,348 s on 16 vCPUs (AMD EPYC).", "r²SCAN+rVV10 single point on a slab in our DFT code, with a search for lower electronic states, 2 runs (164 to 169 atoms): 331 to 375 s each on 16 vCPUs (AMD EPYC, Intel Xeon).", "optB88-vdW single point on a slab in our DFT code, with a search for lower electronic states, 2 runs (164 to 169 atoms): 139 to 152 s each on 16 vCPUs (AMD EPYC, Intel Xeon).", "RPBE single point on a slab in our DFT code, with a search for lower electronic states, 2 runs (164 to 169 atoms): 209 to 313 s each on 16 vCPUs (Intel Xeon).", "rev-vdW-DF2 force constants of an adsorbate by finite differences in our DFT code (169 atoms): 536 s on 16 vCPUs (AMD EPYC)."]}